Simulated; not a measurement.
{"material": "P6₃/mcm Ta₅N₆(0001) on Pm-3m ZrRu(111)", "family": "joints between two conductors", "design": {"substrate": "ZrRu", "film": "Ta5N6", "fit": 1}, "method": "One abrupt interface between two stoichiometric slabs in vacuum, at 0 K, with the film strained to the substrate. Indices are on the axes of each space group's standard setting. Each crystal was relaxed beforehand in r²SCAN+rVV10 in VASP. The learned potential PET-MAD ranked its faces and endings, and with D3 chose the arrangement, and but for magnetic metals and some other magnets set the film's thinning and inner displacements and each slab's far face, which DFT holds as they are. r²SCAN+rVV10 in our DFT code (PAW, 480 eV, dipole correction) relaxed up to 6 Å on each side of the interface, and the same atoms of each slab alone, for up to three pairs of endings. The values are those of the pair with the highest work of separation less the cost of its two cuts, which is the potential's less what the bare slabs gain in DFT.", "check_against_measurements": {"summary": "The works were compared with published values for 30 pairs. The 6 pairs of solid elements, whose values rest on estimated surface energies, were 0.27 J/m² off (root mean square), but the 24 of a metal on a carbide, nitride or boride, mostly measured as liquid drops and then raised by 28% (the median by which the solid metals' calculated surface energies exceed their liquids' measured surface tensions), were 1.3 J/m² too high on average, and their differences hardly beat predicting none (1.15 against 1.26 J/m²). The work functions of 41 faces, nearly all of elements, were 0.31 eV off, and 0.11 eV too low on average. Works between other compounds, and the distance, are unchecked. About a fifth of the library was added after this comparison: most of its magnets, ordered alloys and semimetals, every crystal of over 24 atoms, and those with Pr, Nd or a noble gas.", "properties": {"work of separation": {"bar": "missed, with an error in a change of 1.18 J/m², against a bar of 0.45 and 1.44 for predicting no change", "least_change_taken_as_resolved": "1.45 J/m²"}, "contact potential": {"bar": "missed, with an error in a change of 0.41 eV, against a bar of 0.30 and 0.82 for predicting no change", "least_change_taken_as_resolved": "0.45 eV"}}}, "warnings": ["Nothing tests how far the two crystals would react in time, or whether this interface could be grown. Other faces, endings or oxygen contents can give very different values."], "caution": "Some of these results are doubtful; see the notes after them.", "substrate": {"formula": "ZrRu", "space_group": "Pm-3m", "lattice_lengths_A": [3.254, 3.254, 3.254], "face": "(111)", "cells_in_the_ending": 1, "outer_planes_before_relaxing": "Zr, Ru at 0.9 Å, Zr at 1.9 Å, Ru at 2.8 Å", "on_the_relaxed_bare_face": "each element's outermost atom lies at a depth of 0.0 Å for Zr and 0.9 Å for Ru", "bare_work_function_eV": 3.07}, "film": {"formula": "Ta5N6", "space_group": "P6_3/mcm", "lattice_lengths_A": [5.175, 5.175, 10.404], "face": "(0001)", "cells_in_the_ending": 1, "outer_planes_before_relaxing": "Ta, N₃ at 1.3 Å, Ta₃ at 2.6 Å (the cut goes through a plane of Ta₂, and leaves it partly filled, with Ta)", "on_the_relaxed_bare_face": "each element's outermost atom lies at a depth of 0.0 Å for Ta and 0.9 Å for N", "note": "The lattice lengths are the unstrained crystal's, and the bare levels the strained film's.", "bare_work_function_eV": 3.92}, "fit": "3 cells of Ta₅N₆(0001) on 4 of ZrRu(111), with [01-10] along [10-1], in 73.4 Å² and 155 atoms; the film is strained by +2.7% and +2.7% in the plane and −2.0% along its normal", "values": {"work_of_separation_J_per_m2": 3.35, "shortest_distance_across_A": 2.21, "contact_potential_eV": 0.85}, "standard_errors": {}, "definitions": {"work_of_separation_J_per_m2": "The energy to part the interface into two relaxed slabs, with the film still strained.", "shortest_distance_across_A": "The shortest distance between an atom of the substrate and one of the film.", "contact_potential_eV": "The film's work function less the substrate's, on the bare faces that join."}, "search": ["the learned potential PET-MAD, with D3's dispersion, relaxed 32 placings of 2 pairs of endings, and has a work of separation of 3.76 J/m² for this one", "ZrRu ends, before relaxing and in one cell of its face, in Zr, Ru at 0.9 Å, Zr at 1.9 Å, Ru at 2.8 Å", "Ta₅N₆ ends, before relaxing and in one cell of its face, in Ta, N₃ at 1.3 Å, Ta₃ at 2.6 Å (the cut goes through a plane of Ta₂, and leaves it partly filled, with Ta)"], "other_endings": ["in the same DFT with ZrRu ending in Ru, Zr at 0.9 Å, Ru at 1.9 Å, Zr at 2.8 Å, which ranks 0.45 J/m² behind: contact potential −0.18 eV and work of separation 2.88 J/m², with a bare work function of 4.10 eV for ZrRu and Ta–Ru nearest across (its joined cell's furthest atom, of Ru, moved 0.73 Å)"], "bonding": "shortest distance across 2.21 Å (N–Zr, the film's atom first); contacts within 1.17 times their covalent radii and 0.7 Å of both atoms' shortest: N–Zr 16.4 per nm² at 2.21–2.52 Å, Ta–Ru 4.1 per nm² at 2.51–2.53 Å, Ta–Zr 8.2 per nm² at 3.05–3.12 Å", "structure": {"cell_A": [[9.204, 0.0, 0.0], [-4.602, 7.971, 0.0], [0.0, 0.0, 40.96]], "symbols": "Ru Zr Ru Zr Ru Zr Ru Zr Ru Zr Ru Zr Ru Zr Ru Zr Ru Zr Ru Zr Ru Zr Ru Zr Ru Zr Ru Zr Ru Zr Ru Zr Ru Zr Ru Zr Ru Zr Ru Zr Ru Zr Ru Zr Ru Zr Ru Zr Ru Zr Ru Zr Ru Zr Ru Zr Ta N N N Ta Ta Ta N N N Ta Ta N N N Ta Ta Ta N N N Ta Ta N N N Ta Ta Ta N N N Ta Ta N N N Ta Ta Ta N N N Ta Ta N N N Ta Ta Ta N N N Ta Ta N N N Ta Ta Ta N N N Ta Ta N N N Ta Ta Ta N N N Ta Ta N N N Ta Ta Ta N N N Ta Ta N N N Ta Ta Ta N N N Ta", "substrate_atoms": 56, "positions_from_the_learned_potential_A": [[2.3, 1.32, 6.68], [4.6, 7.96, 7.24], [-0.0, 2.66, 8.26], [2.3, 1.33, 9.14], [4.6, 7.97, 10.08], [0.0, 2.66, 11.01], [2.3, 1.33, 11.97], [0.0, 0.0, 12.91], [0.01, 2.67, 13.83], [2.34, 1.35, 14.74], [0.0, 0.0, 15.65], [0.04, 2.69, 16.6], [2.19, 1.34, 17.33], [-4.6, 7.97, 18.78], [-0.0, 5.31, 6.68], [6.9, 3.98, 7.24], [-2.3, 6.64, 8.26], [0.0, 5.31, 9.14], [6.9, 3.98, 10.08], [-2.3, 6.64, 11.01], [-0.0, 5.31, 11.97], [-2.3, 3.99, 12.91], [-2.3, 6.63, 13.82], [0.0, 5.32, 14.86], [6.89, 3.94, 15.73], [-2.29, 6.6, 16.6], [-0.01, 5.32, 17.52], [-1.55, 2.82, 19.21], [6.9, 1.32, 6.68], [0.0, 7.96, 7.24], [4.6, 2.66, 8.26], [6.9, 1.33, 9.14], [-0.0, 7.97, 10.08], [4.6, 2.66, 11.01], [6.9, 1.33, 11.97], [4.6, 0.0, 12.91], [4.6, 2.66, 13.87], [6.87, 1.36, 14.74], [4.57, 0.04, 15.73], [4.61, 2.66, 16.89], [6.95, 1.23, 17.33], [-1.38, 7.9, 19.2], [4.6, 5.31, 6.68], [2.3, 3.98, 7.24], [2.3, 6.64, 8.26], [4.6, 5.31, 9.14], [2.3, 3.98, 10.08], [2.3, 6.64, 11.01], [4.6, 5.31, 11.97], [2.3, 3.99, 12.91], [2.29, 6.64, 13.83], [4.6, 5.27, 14.74], [2.35, 4.0, 15.73], [2.26, 6.66, 16.6], [4.67, 5.41, 17.33], [2.94, 5.22, 19.21], [-3.06, 5.31, 34.28], [0.06, 3.5, 33.42], [6.16, 3.61, 33.42], [-1.59, 6.18, 33.42], [-0.06, 1.71, 32.1], [-3.08, 7.17, 32.1], [-1.45, 4.4, 32.1], [-1.58, 6.19, 30.8], [0.04, 3.5, 30.8], [6.16, 3.59, 30.8], [-1.53, 2.65, 29.59], [-3.06, 5.31, 29.55], [6.19, 1.75, 28.32], [0.01, 1.82, 28.32], [-1.57, 4.4, 28.32], [0.01, 3.6, 27.0], [-1.48, 6.17, 27.0], [6.09, 3.52, 27.0], [0.0, 1.82, 25.68], [-1.57, 4.4, 25.68], [6.18, 1.74, 25.68], [-3.06, 5.31, 24.44], [-1.53, 2.66, 24.45], [0.0, 3.49, 23.22], [6.18, 3.57, 23.2], [-1.57, 6.23, 23.22], [-0.01, 1.72, 21.91], [-3.11, 7.12, 21.9], [-1.48, 4.46, 21.89], [-1.6, 6.22, 20.61], [0.02, 3.47, 20.61], [6.15, 3.61, 20.58], [-3.04, 5.34, 19.35], [1.54, 7.97, 34.28], [4.66, 6.16, 33.42], [1.55, 6.27, 33.42], [7.61, 0.86, 33.42], [4.54, 4.37, 32.1], [6.12, 1.86, 32.1], [3.16, 7.06, 32.1], [7.63, 0.88, 30.8], [4.64, 6.16, 30.8], [1.56, 6.25, 30.8], [3.07, 5.31, 29.59], [6.14, 0.0, 29.55], [1.58, 4.41, 28.32], [4.61, 4.48, 28.32], [3.03, 7.06, 28.32], [4.61, 6.26, 27.0], [7.72, 0.86, 27.0], [1.49, 6.18, 27.0], [4.61, 4.48, 25.68], [3.03, 7.06, 25.68], [1.58, 4.4, 25.68], [1.53, 7.97, 24.44], [3.07, 5.31, 24.45], [4.61, 6.13, 23.2], [1.58, 6.22, 23.22], [7.62, 0.92, 23.2], [4.59, 4.38, 21.85], [6.1, 1.81, 21.85], [3.13, 7.1, 21.9], [7.65, 0.89, 20.54], [4.61, 6.18, 20.54], [1.59, 6.25, 20.61], [1.54, 7.94, 19.35], [1.54, 2.66, 34.28], [4.66, 0.84, 33.42], [1.55, 0.95, 33.42], [3.01, 3.52, 33.42], [-0.06, 7.03, 32.1], [1.52, 4.51, 32.1], [3.16, 1.74, 32.1], [3.02, 3.53, 30.8], [4.64, 0.85, 30.8], [1.56, 0.93, 30.8], [-1.53, 7.97, 29.59], [1.54, 2.66, 29.55], [-3.02, 7.06, 28.32], [0.01, 7.14, 28.32], [3.03, 1.74, 28.32], [4.61, 0.94, 27.0], [3.12, 3.51, 27.0], [1.49, 0.86, 27.0], [0.0, 7.14, 25.68], [3.03, 1.75, 25.68], [-3.02, 7.06, 25.68], [1.54, 2.66, 24.44], [-1.53, 7.97, 24.45], [4.61, 0.83, 23.2], [1.59, 0.92, 23.2], [3.02, 3.57, 23.2], [0.01, 7.03, 21.89], [1.48, 4.46, 21.89], [3.13, 1.78, 21.85], [3.01, 3.53, 20.58], [4.65, 0.84, 20.58], [1.56, 0.91, 20.54], [1.51, 2.66, 19.35]], "relaxed_positions_A": [[2.3, 1.32, 6.68], [4.6, 7.96, 7.24], [-0.0, 2.66, 8.26], [2.3, 1.33, 9.14], [4.6, 7.97, 10.08], [0.0, 2.66, 11.01], [2.3, 1.33, 11.97], [0.0, 0.0, 12.91], [0.01, 2.66, 13.81], [2.34, 1.34, 14.74], [0.0, 0.0, 15.63], [0.07, 2.68, 16.66], [2.21, 1.35, 17.32], [-4.6, 7.93, 18.82], [-0.0, 5.31, 6.68], [6.9, 3.98, 7.24], [-2.3, 6.64, 8.26], [0.0, 5.31, 9.14], [6.9, 3.98, 10.08], [-2.3, 6.64, 11.01], [0.0, 5.31, 11.97], [-2.3, 3.99, 12.91], [-2.3, 6.64, 13.8], [-0.0, 5.31, 14.87], [6.9, 3.93, 15.7], [-2.32, 6.59, 16.63], [-0.02, 5.35, 17.53], [-1.49, 2.85, 19.19], [6.9, 1.32, 6.68], [0.0, 7.96, 7.24], [4.6, 2.66, 8.26], [6.9, 1.33, 9.14], [-0.0, 7.97, 10.08], [4.6, 2.66, 11.01], [6.9, 1.33, 11.97], [4.6, 0.0, 12.91], [4.61, 2.65, 13.84], [6.88, 1.36, 14.75], [4.56, 0.04, 15.7], [4.6, 2.65, 16.95], [6.94, 1.23, 17.32], [-1.31, 7.79, 19.16], [4.6, 5.31, 6.68], [2.3, 3.98, 7.24], [2.3, 6.64, 8.26], [4.6, 5.31, 9.14], [2.3, 3.98, 10.08], [2.3, 6.64, 11.01], [4.6, 5.31, 11.97], [2.3, 3.99, 12.91], [2.3, 6.65, 13.81], [4.6, 5.27, 14.73], [2.37, 3.99, 15.68], [2.27, 6.67, 16.63], [4.66, 5.38, 17.31], [2.86, 5.21, 19.17], [-3.05, 5.28, 34.3], [0.06, 3.47, 33.44], [6.16, 3.58, 33.43], [-1.58, 6.14, 33.44], [-0.05, 1.68, 32.11], [-3.07, 7.14, 32.11], [-1.44, 4.37, 32.12], [-1.57, 6.16, 30.81], [0.05, 3.47, 30.81], [6.17, 3.56, 30.82], [-1.52, 2.62, 29.61], [-3.05, 5.28, 29.57], [6.19, 1.72, 28.33], [0.01, 1.79, 28.34], [-1.56, 4.37, 28.34], [0.01, 3.57, 27.02], [-1.47, 6.14, 27.02], [6.1, 3.49, 27.01], [0.01, 1.79, 25.69], [-1.57, 4.37, 25.69], [6.19, 1.71, 25.7], [-3.06, 5.29, 24.43], [-1.53, 2.62, 24.44], [0.01, 3.49, 23.27], [6.17, 3.53, 23.26], [-1.55, 6.19, 23.26], [-0.01, 1.69, 21.95], [-3.1, 7.09, 21.94], [-1.48, 4.43, 21.94], [-1.59, 6.2, 20.67], [0.02, 3.44, 20.69], [6.18, 3.58, 20.65], [-3.07, 5.34, 19.36], [1.55, 7.94, 34.3], [4.67, 6.12, 33.44], [1.56, 6.23, 33.43], [7.62, 0.83, 33.44], [4.55, 4.34, 32.11], [6.13, 1.82, 32.11], [3.16, 7.02, 32.12], [7.63, 0.84, 30.81], [4.65, 6.13, 30.81], [1.57, 6.21, 30.82], [3.08, 5.28, 29.61], [6.15, -0.03, 29.57], [1.59, 4.37, 28.33], [4.62, 4.45, 28.34], [3.04, 7.02, 28.34], [4.62, 6.22, 27.02], [7.73, 0.82, 27.02], [1.5, 6.14, 27.01], [4.61, 4.45, 25.69], [3.04, 7.03, 25.69], [1.59, 4.37, 25.7], [1.55, 7.94, 24.43], [3.09, 5.29, 24.43], [4.62, 6.13, 23.24], [1.56, 6.18, 23.27], [7.64, 0.87, 23.24], [4.6, 4.35, 21.89], [6.1, 1.78, 21.89], [3.12, 7.07, 21.94], [7.65, 0.88, 20.58], [4.6, 6.13, 20.57], [1.59, 6.22, 20.67], [1.6, 7.93, 19.36], [1.55, 2.62, 34.3], [4.67, 0.81, 33.44], [1.56, 0.92, 33.43], [3.02, 3.49, 33.44], [-0.05, 7.0, 32.11], [1.53, 4.48, 32.11], [3.16, 1.71, 32.12], [3.03, 3.5, 30.81], [4.65, 0.81, 30.81], [1.57, 0.9, 30.82], [-1.52, 7.93, 29.61], [1.55, 2.62, 29.57], [-3.01, 7.03, 28.33], [0.01, 7.1, 28.34], [3.04, 1.71, 28.34], [4.62, 0.91, 27.02], [3.13, 3.48, 27.02], [1.5, 0.83, 27.01], [0.01, 7.11, 25.69], [3.04, 1.71, 25.69], [-3.01, 7.03, 25.7], [1.54, 2.62, 24.43], [-1.53, 7.95, 24.45], [4.62, 0.82, 23.26], [1.58, 0.88, 23.24], [3.04, 3.52, 23.25], [0.01, 7.01, 21.93], [1.49, 4.43, 21.94], [3.13, 1.76, 21.89], [2.99, 3.52, 20.64], [4.65, 0.78, 20.65], [1.57, 0.86, 20.58], [1.52, 2.56, 19.42]], "largest_force_eV_per_A": 0.075}, "notes_on_the_results": {"warnings": ["The joined cell has rearranged, moving an atom of Zr in ZrRu by 1.5 Å, and another search could end elsewhere.", "The crystals have begun to react or mix, and the values include that. These atoms have lost at least half of their shortest bonds to their own crystal, and are bonded to the other: 3 Zr of ZrRu (from Ru to N)."]}, "run_times": ["structure search with the learned potential PET-MAD and D3 (155 atoms): 271 s on 16 vCPUs (AMD EPYC).", "r²SCAN+rVV10 relaxation of a slab in our DFT code, 5 runs (56 to 155 atoms): 36 to 959 s each on 16 vCPUs (AMD EPYC, Intel Xeon).", "r²SCAN+rVV10 single point of a slab in our DFT code, 5 runs (56 to 155 atoms): 23 to 520 s each on 16 vCPUs (AMD EPYC, Intel Xeon)."]}